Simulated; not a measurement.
{"material": "amorphous Mg₀.₅Si₀.₅O₁.₂₉N₀.₁₄ on GaN", "family": "amorphous insulators on GaN and silicon carbide", "design": {"channel": "GaN", "host": "Mg", "guest": "Si", "share": 0.5, "nitrogen": 0.1}, "what": "one cell of amorphous Mg₀.₅Si₀.₅O₁.₂₉N₀.₁₄", "formula": "Mg26N8O66Si26", "method": "Quenched from the melt with the learned potential PET-MAD, which also gave the vibrations, and relaxed with its cell in r²SCAN (our DFT code). The gap with vibrations is from one snapshot, so its difference from the gap at rest is noisy. A gap is at Γ. It passes over one filled level for every 20 anions, and up to as many empty ones that are spread over fewer than ten atoms. The optical permittivity is from r²SCAN in VASP.", "check_against_measurements": {"summary": "Barriers for holes were compared with 18 photoemission values from three groups, mostly of simple oxides on GaN. A change of insulator within one group's values was 0.63 eV off, against 1.03 eV for predicting no change, but among the metal oxides alone it was hardly better than predicting no change. Barriers for electrons failed the same check (1.6 eV off, no better than no change), and oxynitrides, the interface's own dipole and the other properties are unchecked.", "properties": {"barrier for holes": {"bar": "missed, with an error in a change of 0.63 eV, where 0.5 was allowed and predicting no change gives 1.03", "least_change_taken_as_resolved": "0.65 eV"}}, "failed": {"barrier for electrons": "an error in a change of 1.63 eV, against a bar of 0.50 and 1.60 for predicting no change"}}, "known_limit": "Against 12 measured cases on GaN and SiC, ten of this method's conduction edges were within about 0.8 eV, as often high as low. MgO's was about 3 eV too low, and that of an oxide of Al and Ti 1.5 eV too high. So a change in the barrier for electrons between insulators was no better than predicting none.", "caveats": ["By our own rule, a cell is partly crystallised if its cations' strongest Bragg peak is over half a perfect crystal's. Glassy ones have 0.15 to 0.4 of it, and some lie between.", "The hybrid's gaps of these glasses can miss those of real films by about 2 eV either way. Silica's is 9.9 eV against a measured 8.9 (Afanas'ev and Stesmans, 2000), and MgO's barriers on GaN are 2.3 eV for holes and 0.1 for electrons, against a measured 1.2 and 2.8 (Supardan and colleagues, 2019)."], "quench_ps": 14.4, "partly_crystallised": false, "density_g_cm3": 2.384, "optical_permittivity_zz": 2.387, "gap_ev": {"r2scan": 3.664, "hse06": 4.657, "dielectric_dependent_pbe0": 6.936, "dielectric_dependent_pbe0_with_vibrations": 6.455}, "cations": {"Mg": {"anions_around": 4.346, "median_bond_angstrom": 2.004}, "Si": {"anions_around": 4.0, "median_bond_angstrom": 1.644}}, "largest_force_left_ev_angstrom": 0.024, "structure_from_learned_potential": {"lattice_angstrom": [[12.067, 0.0, 0.0], [0.0, 12.067, 0.0], [0.0, 0.0, 12.067]], "sites_fractional": [["Mg", 0.2685, 0.4067, 0.7226], ["Si", 0.368, 0.9392, 0.9868], ["O", 0.0146, 0.0804, 0.4102], ["O", 0.4171, 0.5429, 0.0006], ["Si", 0.0634, 0.8714, 0.2762], ["Mg", 0.941, 0.5088, 0.3569], ["O", 0.7529, 0.6462, 0.6226], ["Mg", 0.1273, 0.2686, 0.1129], ["Si", 0.1398, 0.0373, 0.4383], ["O", 0.9823, 0.2008, 0.5869], ["O", 0.6818, 0.3435, 0.4707], ["N", 0.9867, 0.6084, 0.63], ["Si", 0.1038, 0.5835, 0.5602], ["O", 0.2439, 0.3936, 0.3376], ["Mg", 0.4956, 0.5197, 0.142], ["O", 0.4278, 0.3849, 0.209], ["Mg", 0.1301, 0.1998, 0.6543], ["O", 0.158, 0.0333, 0.5736], ["Mg", 0.2612, 0.5036, 0.9859], ["O", 0.2596, 0.2845, 0.6011], ["O", 0.8433, 0.0685, 0.7644], ["O", 0.4155, 0.0576, 0.9457], ["Si", 0.9189, 0.1476, 0.4833], ["O", 0.4245, 0.054, 0.2638], ["N", 0.7243, 0.6964, 0.2573], ["O", 0.5804, 0.0312, 0.1205], ["O", 0.2032, 0.4072, 0.87], ["Si", 0.4548, 0.7657, 0.5656], ["Mg", 0.3474, 0.1758, 0.5239], ["Si", 0.9099, 0.2802, 0.0199], ["O", 0.1464, 0.7576, 0.2486], ["Si", 0.7614, 0.3141, 0.3613], ["O", 0.1715, 0.7078, 0.5383], ["O", 0.7645, 0.2675, 0.6616], ["O", 0.0467, 0.5772, 0.9112], ["Mg", 0.2716, 0.4092, 0.4967], ["Mg", 0.414, 0.7029, 0.0167], ["O", 0.0554, 0.278, 0.7766], ["O", 0.3708, 0.6937, 0.6509], ["Mg", 0.1829, 0.5362, 0.3016], ["O", 0.5188, 0.8641, 0.6301], ["N", 0.7184, 0.0279, 0.9493], ["Mg", 0.524, 0.3512, 0.344], ["Si", 0.6655, 0.3669, 0.0176], ["Mg", 0.6693, 0.1757, 0.1556], ["O", 0.5451, 0.5267, 0.3179], ["O", 0.2221, 0.0949, 0.7574], ["Mg", 0.7196, 0.105, 0.6565], ["O", 0.7984, 0.3406, 0.0559], ["Mg", 0.7102, 0.9791, 0.4463], ["O", 0.2298, 0.6714, 0.9853], ["Si", 0.8433, 0.0631, 0.8985], ["O", 0.381, 0.0385, 0.6192], ["O", 0.8109, 0.4262, 0.3078], ["N", 0.5215, 0.6752, 0.4874], ["O", 0.802, 0.5451, 0.8021], ["Si", 0.6969, 0.5691, 0.7296], ["O", 0.197, 0.5045, 0.6132], ["Si", 0.8272, 0.7441, 0.3422], ["O", 0.559, 0.8684, 0.262], ["Mg", 0.9522, 0.5766, 0.7898], ["O", 0.7647, 0.8352, 0.4222], ["O", 0.0581, 0.959, 0.1769], ["O", 0.8673, 0.2384, 0.3952], ["Mg", 0.2611, 0.1083, 0.9091], ["Mg", 0.7008, 0.5296, 0.2451], ["O", 0.0857, 0.5386, 0.4338], ["Si", 0.6278, 0.7675, 0.1866], ["Mg", 0.5726, 0.1108, 0.9119], ["O", 0.8772, 0.2001, 0.9153], ["O", 0.4245, 0.4736, 0.4876], ["Si", 0.1091, 0.3163, 0.8917], ["O", 0.2796, 0.2208, 0.2061], ["O", 0.5948, 0.0418, 0.5377], ["O", 0.3422, 0.8238, 0.5035], ["O", 0.0863, 0.7985, 0.8892], ["N", 0.2493, 0.1026, 0.3965], ["O", 0.9413, 0.0058, 0.9751], ["O", 0.3959, 0.8291, 0.9166], ["O", 0.5326, 0.6904, 0.1319], ["O", 0.6369, 0.4509, 0.1198], ["O", 0.5702, 0.0623, 0.7445], ["Si", 0.4899, 0.9628, 0.1949], ["Si", 0.4533, 0.5781, 0.4044], ["O", 0.0112, 0.3602, 0.9775], ["Si", 0.2647, 0.7716, 0.6117], ["Si", 0.0284, 0.6927, 0.2012], ["Si", 0.0961, 0.686, 0.9609], ["O", 0.2183, 0.4126, 0.1281], ["O", 0.8167, 0.0698, 0.5188], ["O", 0.6099, 0.2416, 0.0241], ["Si", 0.7043, 0.9771, 0.0758], ["Si", 0.8667, 0.5913, 0.5615], ["O", 0.1313, 0.9072, 0.388], ["O", 0.9713, 0.2152, 0.1227], ["O", 0.1653, 0.2169, 0.9662], ["O", 0.4187, 0.2317, 0.3861], ["O", 0.3335, 0.623, 0.3489], ["O", 0.7799, 0.0435, 0.1685], ["O", 0.4015, 0.9026, 0.1134], ["O", 0.6635, 0.2605, 0.2873], ["O", 0.2323, 0.9558, 0.9731], ["Mg", 0.684, 0.6993, 0.4812], ["Mg", 0.2472, 0.7595, 0.3852], ["O", 0.6364, 0.4173, 0.9013], ["N", 0.9486, 0.7861, 0.2775], ["Si", 0.3415, 0.15, 0.3095], ["N", 0.24, 0.8687, 0.7031], ["Mg", 0.5053, 0.4984, 0.868], ["O", 0.0333, 0.5646, 0.2275], ["Mg", 0.0698, 0.9142, 0.0034], ["Mg", 0.9358, 0.059, 0.1357], ["Si", 0.7367, 0.3766, 0.5914], ["Mg", 0.2431, 0.8151, 0.8596], ["N", 0.8506, 0.6343, 0.4292], ["O", 0.5788, 0.616, 0.7653], ["O", 0.0263, 0.7287, 0.0731], ["O", 0.8452, 0.4533, 0.5601], ["O", 0.6499, 0.4613, 0.6504], ["Mg", 0.4838, 0.5323, 0.6398], ["O", 0.4115, 0.4513, 0.7509], ["Si", 0.2525, 0.0011, 0.6691], ["O", 0.69, 0.845, 0.0916], ["Si", 0.3006, 0.3581, 0.221], ["Mg", 0.9057, 0.223, 0.7362], ["Si", 0.5161, 0.0017, 0.6385]]}, "structure_after_r2scan": {"lattice_angstrom": [[11.788, 0.034, -0.311], [0.034, 12.242, -0.03], [-0.311, -0.03, 12.223]], "sites_fractional": [["Mg", 0.2776, 0.4009, 0.721], ["Si", 0.364, 0.941, 0.986], ["O", 0.0081, 0.0795, 0.3995], ["O", 0.4083, 0.5448, 0.9923], ["Si", 0.058, 0.8683, 0.2761], ["Mg", 0.9398, 0.5064, 0.3675], ["O", 0.7642, 0.6389, 0.633], ["Mg", 0.1358, 0.2611, 0.1058], ["Si", 0.1388, 0.0397, 0.4281], ["O", 0.9769, 0.1888, 0.5834], ["O", 0.6796, 0.3482, 0.4653], ["N", 0.0007, 0.5985, 0.639], ["Si", 0.1144, 0.5794, 0.5649], ["O", 0.2422, 0.3962, 0.3318], ["Mg", 0.4897, 0.5195, 0.1363], ["O", 0.4277, 0.3912, 0.2125], ["Mg", 0.1298, 0.201, 0.6464], ["O", 0.1572, 0.0405, 0.5621], ["Mg", 0.2443, 0.5041, 0.9864], ["O", 0.2579, 0.285, 0.5949], ["O", 0.8372, 0.0658, 0.7634], ["O", 0.4207, 0.0493, 0.9366], ["Si", 0.9133, 0.1433, 0.4743], ["O", 0.4347, 0.0621, 0.27], ["N", 0.7231, 0.6985, 0.2564], ["O", 0.5771, 0.0364, 0.119], ["O", 0.2083, 0.3995, 0.8631], ["Si", 0.4574, 0.762, 0.5765], ["Mg", 0.3459, 0.1759, 0.5219], ["Si", 0.9105, 0.2831, 0.0097], ["O", 0.1399, 0.7558, 0.2501], ["Si", 0.7577, 0.3173, 0.3578], ["O", 0.1699, 0.7054, 0.5345], ["O", 0.7652, 0.2631, 0.6509], ["O", 0.0852, 0.5779, 0.916], ["Mg", 0.2708, 0.4103, 0.4934], ["Mg", 0.3912, 0.7004, 0.0278], ["O", 0.0559, 0.2715, 0.7693], ["O", 0.3698, 0.7012, 0.6601], ["Mg", 0.1811, 0.5402, 0.3083], ["O", 0.524, 0.8621, 0.6383], ["N", 0.715, 0.0274, 0.9495], ["Mg", 0.5208, 0.3598, 0.355], ["Si", 0.6674, 0.3727, 0.0169], ["Mg", 0.6622, 0.179, 0.1537], ["O", 0.5465, 0.5344, 0.3217], ["O", 0.2248, 0.0956, 0.7486], ["Mg", 0.7184, 0.1023, 0.643], ["O", 0.8057, 0.3504, 0.0515], ["Mg", 0.6961, 0.9733, 0.4332], ["O", 0.2271, 0.6664, 0.0512], ["Si", 0.8379, 0.0648, 0.8965], ["O", 0.3787, 0.0338, 0.6136], ["O", 0.8072, 0.4283, 0.3102], ["N", 0.5228, 0.6714, 0.5005], ["O", 0.8208, 0.5314, 0.8057], ["Si", 0.7095, 0.5603, 0.7351], ["O", 0.218, 0.509, 0.617], ["Si", 0.8231, 0.7422, 0.3505], ["O", 0.5627, 0.8768, 0.2624], ["Mg", 0.9764, 0.5579, 0.7975], ["O", 0.7605, 0.8313, 0.4296], ["O", 0.0536, 0.9528, 0.1758], ["O", 0.866, 0.2414, 0.3929], ["Mg", 0.2672, 0.1125, 0.8988], ["Mg", 0.6975, 0.5348, 0.2463], ["O", 0.0927, 0.5251, 0.4433], ["Si", 0.6242, 0.7717, 0.1863], ["Mg", 0.5731, 0.1139, 0.9019], ["O", 0.8671, 0.2019, 0.9095], ["O", 0.4312, 0.4699, 0.4824], ["Si", 0.1122, 0.3116, 0.8844], ["O", 0.2833, 0.2237, 0.2054], ["O", 0.5888, 0.032, 0.5337], ["O", 0.3431, 0.8225, 0.5078], ["O", 0.0937, 0.7954, 0.9191], ["N", 0.2484, 0.1044, 0.3881], ["O", 0.943, 0.0132, 0.9737], ["O", 0.3762, 0.8245, 0.9254], ["O", 0.5218, 0.6963, 0.1357], ["O", 0.6356, 0.4534, 0.1186], ["O", 0.5723, 0.0663, 0.737], ["Si", 0.4905, 0.9716, 0.1956], ["Si", 0.4562, 0.5794, 0.4084], ["O", 0.0108, 0.359, 0.961], ["Si", 0.2619, 0.7749, 0.6095], ["Si", 0.0152, 0.6892, 0.2079], ["Si", 0.1033, 0.6844, 0.9901], ["O", 0.2145, 0.4061, 0.1196], ["O", 0.8071, 0.0685, 0.5016], ["O", 0.6126, 0.2476, 0.0183], ["Si", 0.7007, 0.9795, 0.0748], ["Si", 0.8751, 0.5866, 0.5687], ["O", 0.1336, 0.9088, 0.385], ["O", 0.977, 0.2165, 0.1107], ["O", 0.1699, 0.2148, 0.9603], ["O", 0.4196, 0.2359, 0.3918], ["O", 0.3314, 0.6247, 0.3548], ["O", 0.7812, 0.046, 0.1671], ["O", 0.3924, 0.9173, 0.1158], ["O", 0.6566, 0.2635, 0.2835], ["O", 0.227, 0.9701, 0.9649], ["Mg", 0.6894, 0.7019, 0.4992], ["Mg", 0.2501, 0.7625, 0.3833], ["O", 0.6391, 0.4263, 0.9025], ["N", 0.9421, 0.7856, 0.2837], ["Si", 0.3448, 0.1539, 0.311], ["N", 0.2275, 0.8737, 0.6932], ["Mg", 0.5043, 0.5065, 0.867], ["O", 0.024, 0.5652, 0.2426], ["Mg", 0.0728, 0.9247, 0.0095], ["Mg", 0.9368, 0.0648, 0.1337], ["Si", 0.7419, 0.3751, 0.5865], ["Mg", 0.2256, 0.8385, 0.8493], ["N", 0.8521, 0.6346, 0.4389], ["O", 0.5896, 0.6106, 0.7634], ["O", 0.0032, 0.7068, 0.0782], ["O", 0.8524, 0.45, 0.5597], ["O", 0.6592, 0.4574, 0.65], ["Mg", 0.4949, 0.5209, 0.6376], ["O", 0.4263, 0.4401, 0.7448], ["Si", 0.2496, 0.0029, 0.6603], ["O", 0.6815, 0.85, 0.0928], ["Si", 0.2987, 0.3611, 0.2189], ["Mg", 0.9052, 0.2134, 0.732], ["Si", 0.5163, 0.9974, 0.636]]}, "run_times": ["r²SCAN and HSE06 on the channel's crystal in our DFT code (4 atoms): 11 s on 16 vCPUs (Intel Xeon).", "melt, quench and vibrations of the glass with PET-MAD, 6 runs (126 atoms): 2,773 to 2,915 s each on 4 vCPUs (AMD EPYC).", "r²SCAN relaxation of the glass in our DFT code, 6 runs (126 atoms): 111 to 414 s each on 16 vCPUs (AMD EPYC).", "levels of the glass in our DFT code, once with HSE06 and twice with dielectric-dependent PBE0, 6 runs (126 atoms): 285 to 457 s each on 16 vCPUs (AMD EPYC).", "melt and quench of the insulator on the channel with PET-MAD, 10 runs (308 atoms): 1,350 to 2,013 s each on 16 vCPUs (AMD EPYC).", "r²SCAN relaxation of the stack in our DFT code, 10 runs (398 atoms): 383 to 1,468 s each on 16 vCPUs (Intel Xeon)."]}